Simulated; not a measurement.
{"formula": "Ca3Sn2", "space_group": "P4_32_12", "property": "refractive index and optical absorption", "method": {"name": "r²SCAN by independent particles, moved to HSE06's gap, without excitons, local fields, phonons or spin–orbit coupling", "program": "dft", "known_error": "In our tests on 54 crystals with direct gaps over 1.2 eV, it missed the refractive index measured below the gap by 3% on average, while Abbe numbers were about a quarter too high, and absorption near the edge was often only half the measured."}, "notes": ["Coordinates of k are in the reciprocal axes of the conventional cell."], "caution": "The crystal's structure or ground state is in some doubt; see the notes after the results.", "structure": {"cell": {"a": 6.118, "c": 16.172}, "sites": [["Ca", "4a", 0.1708, 0.1708, 0], ["Ca", "8b", 0.0957, 0.3489, 0.3875], ["Sn", "8b", 0.0978, 0.1861, 0.8009]], "relaxed_in": "r²SCAN", "starting_structure": "a guess, made by putting other elements into another crystal's structure, and relaxing or resizing it with learned potentials"}, "values": {"refractive_index_at_long_wavelengths": 4.58, "electronic_permittivity": 21.0, "refractive_index_at_589_nm": 3.58, "refractive_index_at_589_nm_by_polarisation": {"across c": 3.77, "along c": 3.16}, "birefringence_at_long_wavelengths": 0.017, "birefringence_at_589_nm": 0.609, "abbe_number": null, "onset_of_direct_absorption_at_1_per_μm_eV": 0.81, "onset_above_band_gap_eV": 0.33, "onset_of_direct_absorption_at_10_per_μm_eV": 0.98, "direct_absorption_at_589_nm_per_μm": 62, "efficiency_of_an_ideal_solar_cell_0.5_μm_thick_by_direct_absorption_percent": 11.2}, "ground_state": {"method": "r²SCAN", "program": "dft", "energy_above_hull_meV_per_atom": 30, "magnetic_order": "none"}, "notes_on_the_results": {"notes": ["Every transition is moved up by 0.07 eV, which makes the least direct gap 0.78 eV, as in HSE06. The band gap in HSE06 is 0.49 eV, and without phonons nothing is absorbed between the two.", "The transition across r²SCAN's least direct gap, at a point near k = (0.19, 0, 0), is weak: its Kane energy 2|p|²/m is 0.38 eV, as a mean over polarisations (0.57 across c and 0.00 along c). The first transition at that point whose mean Kane energy is 1 eV or more lies 0.72 eV higher.", "The polarisations' onsets lie close together: their spread, from where one reaches 1 per μm to where all do, is 0.05 eV.", "Up to 8 eV, the mean ε₂, smoothed by 0.1 eV, has a peak of 25 at 1.6 eV.", "Light of 589 nm lies above the direct gap, so the index there is the real part of a complex one, which we haven't tested and which can change fast with the wavelength. The mean index doesn't rise from 656 nm to 486, where it is 3.96 and 2.89, so it has no Abbe number.", "Sunlight (AM1.5G) offers 66.8 mA/cm² above the band gap of 0.49 eV, of which a film 500 nm thick on a mirror, with no reflection at its front, absorbs 54.2 by direct transitions. With only the radiative loss of a perfect absorber with that gap, a film's efficiency would be 11.2%.", "The onsets share the error of HSE06's gap. In our tests on 27 semiconductors to which it gave under 1 eV, HSE06 missed the measured gap by 0.2 eV on average.", "The remaining notes are on the crystal's structure and ground state.", "In r²SCAN, a gap as narrow as this crystal's is often half the real one, or less."]}, "run_times": {"this_property": ["HSE06 single point with band energies (20 atoms, 36 k-points, bands at 8 k-points): 81 s on 32 vCPUs (Intel Xeon).", "r²SCAN single point with independent-particle optics (20 atoms, 64 k-points, 282 bands, k·p interpolation between the k-points): 5.2 min on 4 vCPUs (Intel Xeon).", "r²SCAN single point with independent-particle optics (20 atoms, 64 k-points, 1 k-point for the optics, 92 empty bands): 2.2 min on 4 vCPUs (Intel Xeon).", "Together these used 73 vCPU-minutes."]}}